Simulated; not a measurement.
{"formula": "LaYCl6", "space_group": "R-3", "property": "relaxed structure and formation energy", "method": {"name": "r²SCAN+rVV10", "program": "dft"}, "notes": ["A learned potential took the relaxation's first steps, and DFT finished it. No distortion of lower symmetry was looked for, except any that an order of spins or orbitals brings, so the crystal may be unstable against one.", "The hull is built from a list of measured and predicted phases of these elements, in the same method. Most of those were relaxed by a learned potential and then loosely by DFT, which in a few left the potential's cell as it was.", "In our tests the cohesive energies of 22 transition metals missed by 0.4 eV per atom on average, and a compound carries its elements' errors in proportion.", "Our list of phases has no other structure of this formula, so none was compared.", "The gap of a halide in r²SCAN+rVV10 is typically 25 to 35% too narrow, by our tests."], "values": {"formation_energy_eV_per_atom": -2.703, "energy_above_hull_meV_per_atom": 85, "cohesive_energy_eV_per_atom": 4.76, "band_gap_eV": 4.87, "gap_is_direct": false, "least_direct_gap_eV": 4.89, "density_g_per_cm3": 3.12, "volume_Å3_per_atom": 29.28, "magnetic_order": "none", "dimensions_of_bonding": 3, "is_polar": false, "nearest_neighbours_Å": {"Y–Cl": 2.64, "La–Cl": 2.8}, "neighbours": {"La": "6 Cl at 2.80 Å [LaCl₆ octahedron]", "Y": "6 Cl at 2.64 Å [YCl₆ octahedron]", "Cl": "1 Y at 2.64 Å and 1 La at 2.80 Å"}, "lowest_mixture_of_other_formulas": [{"formula": "LaCl3", "space_group": "P6_3/m", "share_of_atoms": 0.5, "formation_energy_eV_per_atom": -2.871, "structure_is_from": "the Materials Project"}, {"formula": "YCl3", "space_group": "Cmcm", "share_of_atoms": 0.5, "formation_energy_eV_per_atom": -2.705, "structure_is_from": "our own calculations"}], "energy_above_that_mixture_meV_per_atom": 85}, "structure": {"cell": {"a": 6.571, "c": 18.791}, "sites": [["La", "3a", 0, 0, 0], ["Y", "3b", 0, 0, 0.5], ["Cl", "18f", 0.0133, 0.331, 0.2476]], "relaxed_in": "r²SCAN+rVV10", "before_relaxation": {"source": "a calculated one from the Alexandria database", "space_group": "R-3", "cell": {"a": 6.879, "c": 18.959}, "sites": [["La", "3a", 0, 0, 0], ["Y", "3b", 0, 0, 0.5], ["Cl", "18f", 0.0108, 0.3575, 0.2476]]}}, "notes_on_the_results": {"notes": ["Through its 6 Cl, La shares corners with 6 Y. Through its 6 Cl, Y shares corners with 6 La.", "The formation energy is relative to double hcp La, hcp Y (ferromagnetic in r²SCAN+rVV10, unlike the real metal; the moments lower that metal by about 40 meV per Y atom) and Cl₂ molecules.", "The YCl₃ in the mixture lies 29 meV per atom below a measured form, which is in space group C2/m (COD 1528118).", "No moments survive from a start with parallel spins.", "The band gap is indirect, from a point near k = (0.3, 0.1, 0.38) to the zone-boundary point k = (0.5, 0, 0.5). At their nearest, the two edges' k-points lie 0.20 Å⁻¹ apart. The least direct gap lies at the zone-boundary point k = (0.5, 0, 0.5). Here k is in the reciprocal axes of the conventional cell."], "on_the_method": {"known_error": "On compounds with a large volume per atom in our tests, it missed measured formation enthalpies by 0.06 eV per atom and volumes by 1.7% on average. Its competing phases and elements may have used any of our builds. Put on one zero, their energies agreed within 0.13 meV per atom in nine of ten, but about one magnetic run in fifty ended in another state."}}, "run_times": {"relaxation_and_ground_state": ["The learned potential PET-MAD, first guess at the structure, which DFT may not use (8 atoms): 11 s on 4 vCPUs (AMD EPYC).", "r²SCAN+rVV10 single point, 2 runs (8 atoms): 15 s (50 k-points, spin-polarised) and 19 s (196 k-points) on 4 vCPUs (Intel Xeon).", "r²SCAN+rVV10 relaxation (8 atoms, 50 k-points, 5 steps): 22 s on 4 vCPUs (Intel Xeon).", "r²SCAN+rVV10 single point with band energies, 3 runs (8 atoms, 50 k-points): from 18 s (bands at 38 k-points) to 21 s (bands at 65 k-points) on 4 vCPUs (Intel Xeon), summing to 57 s.", "Together these used 8.3 vCPU-minutes."]}}